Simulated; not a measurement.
{"formula": "Ag3Sb3O6(PO4)2", "space_group": "P2_1/c", "property": "electric field gradients and quadrupole couplings", "method": {"name": "r²SCAN", "program": "dft", "known_error": "In our tests on 74 crystals, 83 quadrupole couplings of various elements lay typically 10% from the measured ones, and within 25% four times in five, though small ones can be far off."}, "notes": ["The gradients are for atoms at rest. Vzz is the tensor's principal value of largest size. A coupling is the size of eQVzz/h, for the isotope's tabulated quadrupole moment Q (Stone, IAEA, INDC(NDS)-0833, 2021). A site's number counts its element's sites in the structure's order.", "Spin–orbit coupling is left out, which can move the gradients at and beside Sb. In our tests it moved some heavy elements' by next to nothing, and Bi's in Bi₂Se₃ by over half.", "The remaining notes are on the crystal's structure and ground state.", "r²SCAN puts Cu's and Ag's filled d levels too high, so such a compound's gap is typically 0.8 to 1.5 eV too narrow, and can close."], "caution": "Some of these results are doubtful; see the notes after them.", "structure": {"cell": {"a": 6.328, "b": 7.31, "c": 12.485, "beta": 108.57}, "sites": [["Ag", "2a", 0, 0, 0], ["Ag", "4e", 0.4526, 0.2016, 0.0584], ["Sb", "2c", 0, 0, 0.5], ["Sb", "4e", 0.0248, 0.2361, 0.2531], ["P", "4e", 0.418, 0.7249, 0.1668], ["O", "4e", 0.0371, 0.705, 0.9063], ["O", "4e", 0.072, 0.0104, 0.8021], ["O", "4e", 0.1182, 0.1759, 0.416], ["O", "4e", 0.2995, 0.7305, 0.7558], ["O", "4e", 0.3163, 0.5436, 0.1048], ["O", "4e", 0.3403, 0.1821, 0.26], ["O", "4e", 0.3986, 0.6201, 0.5854]], "relaxed_in": "r²SCAN", "starting_structure": "a guess, made by putting other elements into another crystal's structure, and relaxing or resizing it with learned potentials"}, "values": {"sites": {"Ag1": {"Vzz_1e21_V_per_m2": -6.43, "asymmetry": 0.58}, "Ag2": {"Vzz_1e21_V_per_m2": -4.92, "asymmetry": 0.82}, "Sb1": {"Vzz_1e21_V_per_m2": 15.2, "asymmetry": 0.34, "Vzz_axis": "towards a neighbouring O", "isotope": "121Sb", "quadrupole_coupling_size_MHz": 200, "highest_NQR_line_MHz": 58.6}, "Sb2": {"Vzz_1e21_V_per_m2": 14.1, "asymmetry": 0.37, "Vzz_axis": "towards a neighbouring O", "isotope": "121Sb", "quadrupole_coupling_size_MHz": 185, "highest_NQR_line_MHz": 54.0}, "P": {"Vzz_1e21_V_per_m2": -3.01, "asymmetry": 0.45}, "O1": {"Vzz_1e21_V_per_m2": 12.9, "asymmetry": 0.44, "isotope": "17O", "quadrupole_coupling_size_MHz": 7.99, "highest_NQR_line_MHz": 2.32}, "O2": {"Vzz_1e21_V_per_m2": 13.6, "asymmetry": 0.45, "isotope": "17O", "quadrupole_coupling_size_MHz": 8.39, "highest_NQR_line_MHz": 2.43}, "O3": {"Vzz_1e21_V_per_m2": 11.3, "asymmetry": 0.84, "isotope": "17O", "quadrupole_coupling_size_MHz": 7.02, "highest_NQR_line_MHz": 1.9}, "O4": {"Vzz_1e21_V_per_m2": 10.9, "asymmetry": 0.79, "isotope": "17O", "quadrupole_coupling_size_MHz": 6.78, "highest_NQR_line_MHz": 1.85}, "O5": {"Vzz_1e21_V_per_m2": 11.5, "asymmetry": 0.61, "isotope": "17O", "quadrupole_coupling_size_MHz": 7.09, "highest_NQR_line_MHz": 2.0}, "O6": {"Vzz_1e21_V_per_m2": 12.4, "asymmetry": 0.33, "isotope": "17O", "quadrupole_coupling_size_MHz": 7.65, "highest_NQR_line_MHz": 2.25}, "O7": {"Vzz_1e21_V_per_m2": 8.28, "asymmetry": 0.45, "isotope": "17O", "quadrupole_coupling_size_MHz": 5.13, "highest_NQR_line_MHz": 1.48}}}, "ground_state": {"method": "r²SCAN", "program": "dft", "energy_above_hull_meV_per_atom": 0, "magnetic_order": "none"}, "notes_on_the_results": {"notes": ["By Löwdin's projections, Sb1's p orbital along the axis of Vzz holds 0.57 electrons, and the two across it 0.58 each on average; Sb2's p orbital along the axis of Vzz holds 0.57 electrons, and the two across it 0.58 each on average. These counts move charge from anions to cations, so they compare only between sites with like neighbours, and to about 0.03 electron. In our tests an imbalance of under 0.2 electron followed the gradient poorly.", "Where the asymmetry is near 1, Vzz's sign and axis say little."]}, "run_times": {"this_property": ["r²SCAN single point with electric field gradients (44 atoms, 72 k-points): 21 s on 16 vCPUs (AMD EPYC).", "r²SCAN single point (44 atoms, 72 k-points): 31 s on 16 vCPUs (AMD EPYC).", "Together these used 14 vCPU-minutes."]}}